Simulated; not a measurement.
{"material": "amorphous SiO₂/largely crystalline HfO₂ with an oxide layer of 75% Ge and 25% Y", "family": "dipole layers between amorphous silica and largely crystalline hafnia", "design": {"dopant": "Ge", "codopant": "Y", "share": 25}, "added_cations_1e14_per_cm2": {"Ge": 5.44, "Y": 1.81}, "method": "Learned potentials made this structure. NEP89 quenched the two films, and PET-MAD relaxed them, and then, with every mass set to 25 u, melted the middle of the stack at 5000 K, held it at 3200 K for 4.5 ps, cooled it to 1400 K in 9 ps and then to 100 K, and relaxed it. r²SCAN at 500 eV (PAW, Γ point, dipole correction) then relaxed it for up to 12 steps, towards 0.12 eV/Å. Atoms tagged 0 stayed where the potentials put them, and those tagged 2 moved as one body. The undoped stacks' and crystalline oxides' values were calculated beforehand in the DFT code, with the same PAW files. A threshold shift is the vacuum step of a blank, which is the same stack with a layer of HfO₂, less this stack's.", "check_against_measurements": "This method missed its check: for six elements, differences between mean shifts were 0.32 V off, where 0.25 was allowed and predicting no change gives 0.44. That supports a large change's direction, and not its size. The other quantities are unchecked. No measured shift was compared for Ge. Measured with Y alone, in other stacks: −0.14 V for 0.1 nm of its oxide, and −0.22 V for 0.7 nm (Zheng et al., IEEE Transactions on Electron Devices, 2022).", "limits": "There is no silicon channel, gate metal or fixed charge, and the layer was put at the interface by hand. The potentials have no explicit long-range electrostatics. PET-MAD's energies favour large dipoles more than r²SCAN's do, so it probably exaggerates differences between layers. The slab's free faces can set its gap. The melt's height is fixed by an assumed volume for each oxide, which the added thickness mostly repeats.", "note": "This is one small glass. Its step scatters from glass to glass by 0.6 to 1.2 V, depending on the layer, so only the mean of many is a prediction. A state's shares are as the DFT code divides it among the atoms, and another division would give other shares.", "zero_of_the_shifts": "The blank only adds HfO₂ to HfO₂, which should shift nothing, yet its vacuum step lies 0.26 ± 0.05 V from that of the stack with no layer, for an unknown cause. So the zero of these shifts is unsure by about that much, and those from the blank were mostly more negative than the measured ones. This layer's mean shift is negative from the blank and positive from the stack with no layer, so the calculation doesn't show which way it moves a threshold.", "threshold_shift_of_all_cells_V": {"mean": -0.084, "standard_error": 0.071, "cells": 126, "mean_from_the_stack_with_no_layer": 0.177}, "r2SCAN": {"vacuum_step_hafnia_less_silica_eV": -1.394, "slab_gap_eV": 3.797, "highest_filled_state_shares": {"O": 0.96, "Si": 0.0, "Hf": 0.01, "Ge": 0.03, "Y": 0.0}, "lowest_empty_state_shares": {"O": 0.53, "Si": 0.02, "Hf": 0.27, "Ge": 0.14, "Y": 0.04}, "threshold_shift_V": -0.302, "largest_force_left_eV_per_angstrom": 0.06, "dopants": {"Ge": {"effective_coordination_number": 4.36, "oxygen_bond_angstrom": 1.787, "share_of_its_oxygens_on_Si": 0.15, "share_of_its_oxygens_on_Hf": 0.5}, "Y": {"effective_coordination_number": 4.25, "oxygen_bond_angstrom": 2.216, "share_of_its_oxygens_on_Si": 0.2, "share_of_its_oxygens_on_Hf": 0.5}}, "Si_O_Si_bridges": 46, "oxygens_on_one_Si": 4, "O_O_bonds": 0}, "structure_from_the_learned_potentials": {"cell_angstrom": [10.5, 10.5, 29.0], "elements": "O O O O O Si Si O O O O O O O Si O O Si O O O Si Si Si Si O O Si O O O Si O Si O O O O O O O Si O O O Si O Si O O Si Si O O Si O Si O O Si Si O O O Si O Si O O Si O Si O O O O Hf Hf O Hf Hf O O O O O O O O Hf O O Hf Hf O Hf O Hf Hf O O O Hf O Hf Hf O Hf O Hf O O O O Hf O Hf Hf O Hf O Hf O Hf O O O O O O O O O O O O O O O Hf Hf Hf O O O O Ge O O Ge O O O O O Ge Y O Ge Y O O Ge O Ge O O", "tags": "00010000110000011110000101110100111110010010011010111110110100111001111021121221221111122221212221111121122211212212122211121112221211222121211211111111111111111111111", "positions_angstrom": [[8.595, 2.858, 5.204], [7.49, 2.323, 7.514], [4.572, 2.184, 7.798], [4.563, 5.169, 14.22], [8.938, 7.068, 8.455], [7.246, 3.088, 6.105], [4.482, 1.883, 6.209], [7.182, 4.684, 6.387], [7.892, 3.063, 11.7], [4.986, 0.089, 9.326], [0.291, 10.341, 7.868], [3.583, 8.041, 5.752], [9.866, 8.601, 6.162], [5.073, 6.066, 6.316], [10.054, 2.414, 5.806], [10.063, 4.525, 11.451], [1.656, 5.642, 12.097], [4.802, 1.704, 9.312], [5.316, 2.013, 12.435], [5.875, 2.416, 5.525], [7.478, 7.368, 6.354], [3.532, 6.531, 6.356], [8.811, 2.454, 8.436], [5.888, 5.438, 13.363], [6.568, 6.095, 6.89], [8.826, 3.771, 9.294], [2.79, 9.664, 10.62], [3.72, 2.128, 11.944], [2.935, 6.519, 7.876], [3.257, 4.773, 10.006], [10.207, 0.818, 5.468], [3.209, 9.513, 6.339], [3.557, 1.962, 10.343], [9.13, 8.482, 11.267], [8.875, 9.241, 12.641], [0.827, 2.62, 16.238], [8.979, 1.148, 9.354], [2.65, 5.409, 5.542], [6.499, 6.269, 8.511], [6.002, 2.578, 10.004], [4.184, 0.282, 5.964], [2.167, 3.931, 6.083], [0.981, 5.835, 9.555], [8.343, 9.506, 7.981], [10.048, 2.59, 7.416], [7.714, 6.744, 9.515], [3.178, 3.592, 12.345], [9.527, 10.202, 8.878], [7.83, 5.577, 10.623], [0.786, 3.398, 5.38], [3.074, 5.061, 11.61], [3.024, 9.753, 12.244], [9.929, 9.428, 10.217], [4.787, 8.104, 10.128], [0.424, 5.86, 11.103], [2.064, 4.099, 7.718], [3.911, 9.358, 9.445], [4.47, 9.006, 12.521], [1.741, 9.798, 5.744], [8.646, 4.204, 10.817], [8.673, 8.107, 7.186], [3.147, 9.31, 7.942], [10.064, 7.169, 11.421], [3.929, 6.391, 11.856], [4.931, 7.636, 11.744], [3.262, 2.797, 5.678], [2.335, 5.307, 8.788], [7.714, 8.055, 10.505], [7.575, 2.861, 19.66], [6.285, 3.012, 11.554], [6.119, 6.962, 12.71], [0.245, 10.005, 6.278], [3.832, 2.779, 23.73], [4.697, 1.077, 18.09], [2.37, 6.136, 19.968], [1.39, 2.778, 23.79], [8.704, 1.026, 19.597], [2.539, 4.528, 23.364], [9.04, 8.027, 21.776], [0.859, 9.778, 18.428], [10.451, 6.277, 22.266], [9.08, 9.783, 23.726], [4.919, 6.319, 19.954], [1.675, 7.929, 18.423], [8.487, 8.643, 15.455], [4.882, 9.847, 20.146], [0.893, 9.38, 16.325], [9.08, 2.782, 23.728], [6.638, 2.78, 23.783], [2.538, 1.028, 23.364], [6.319, 1.03, 21.965], [7.668, 6.068, 19.656], [7.785, 4.529, 23.357], [3.51, 4.509, 19.663], [1.39, 9.776, 23.789], [10.453, 2.779, 22.26], [9.042, 1.036, 21.772], [0.952, 2.77, 18.295], [3.423, 0.997, 19.684], [10.128, 9.915, 20.088], [2.166, 4.576, 17.862], [2.384, 2.841, 19.819], [2.539, 8.026, 23.366], [5.827, 2.724, 16.023], [0.812, 6.078, 18.43], [5.201, 6.28, 22.256], [6.315, 4.53, 21.966], [7.786, 8.029, 23.358], [6.944, 7.998, 18.336], [6.003, 2.652, 18.286], [3.792, 1.03, 21.778], [7.132, 4.948, 14.366], [6.639, 6.28, 23.781], [3.832, 9.782, 23.735], [8.6, 8.066, 19.61], [3.79, 8.034, 21.779], [3.268, 8.002, 19.756], [7.788, 1.03, 23.355], [1.067, 1.029, 21.974], [10.454, 9.777, 22.259], [10.119, 6.362, 20.067], [8.816, 4.432, 19.726], [4.928, 2.789, 20.072], [5.201, 2.779, 22.257], [7.232, 4.492, 17.417], [7.039, 0.252, 14.096], [10.159, 2.612, 20.096], [1.065, 4.53, 21.978], [1.392, 6.277, 23.796], [3.835, 6.28, 23.732], [2.312, 9.775, 20.004], [6.64, 9.78, 23.784], [5.767, 9.531, 16.356], [4.249, 8.536, 18.087], [9.037, 4.536, 21.773], [3.788, 4.534, 21.776], [9.08, 6.279, 23.737], [7.221, 0.992, 18.072], [1.067, 8.024, 21.977], [6.046, 9.836, 18.451], [5.201, 9.781, 22.26], [6.139, 6.151, 18.301], [9.583, 8.681, 17.978], [6.317, 8.031, 21.967], [8.599, 2.835, 15.542], [2.912, 7.293, 15.756], [4.387, 8.331, 16.312], [1.96, 0.968, 18.214], [0.428, 7.66, 14.63], [7.216, 3.835, 15.733], [10.111, 4.346, 18.276], [5.246, 6.707, 16.519], [7.589, 9.82, 19.934], [4.759, 4.464, 18.026], [3.125, 0.84, 12.727], [8.518, 9.891, 14.225], [5.272, 0.657, 15.011], [9.808, 0.513, 14.75], [10.013, 8.065, 16.13], [3.634, 5.213, 16.063], [10.183, 6.496, 16.88], [3.493, 9.596, 15.287], [1.887, 8.63, 14.907], [1.91, 9.082, 13.158], [9.872, 1.723, 16.0], [5.81, 4.478, 12.026], [9.88, 1.177, 17.814]]}, "structure_after_r2SCAN": {"cell_angstrom": [10.5, 10.5, 29.0], "elements": "O O O O O Si Si O O O O O O O Si O O Si O O O Si Si Si Si O O Si O O O Si O Si O O O O O O O Si O O O Si O Si O O Si Si O O Si O Si O O Si Si O O O Si O Si O O Si O Si O O O O Hf Hf O Hf Hf O O O O O O O O Hf O O Hf Hf O Hf O Hf Hf O O O Hf O Hf Hf O Hf O Hf O O O O Hf O Hf Hf O Hf O Hf O Hf O O O O O O O O O O O O O O O Hf Hf Hf O O O O Ge O O Ge O O O O O Ge Y O Ge Y O O Ge O Ge O O", "tags": "00010000110000011110000101110100111110010010011010111110110100111001111021121221221111122221212221111121122211212212122211121112221211222121211211111111111111111111111", "positions_angstrom": [[8.595, 2.858, 5.204], [7.49, 2.323, 7.514], [4.572, 2.184, 7.798], [4.434, 5.274, 13.943], [8.938, 7.068, 8.455], [7.246, 3.088, 6.105], [4.482, 1.883, 6.209], [7.182, 4.684, 6.387], [7.834, 3.151, 11.75], [5.026, 0.138, 9.302], [0.291, 10.341, 7.868], [3.583, 8.041, 5.752], [9.866, 8.601, 6.162], [5.073, 6.066, 6.316], [10.054, 2.414, 5.806], [10.076, 4.529, 11.455], [1.621, 5.73, 12.111], [4.827, 1.74, 9.3], [5.232, 2.184, 12.397], [5.875, 2.416, 5.525], [7.478, 7.368, 6.354], [3.532, 6.531, 6.356], [8.811, 2.454, 8.436], [5.788, 5.581, 13.147], [6.568, 6.095, 6.89], [8.818, 3.751, 9.322], [2.776, 9.822, 10.504], [3.654, 2.245, 11.873], [2.935, 6.519, 7.876], [3.252, 4.796, 10.009], [10.207, 0.818, 5.468], [3.209, 9.513, 6.339], [3.558, 2.036, 10.284], [9.084, 8.496, 11.198], [8.721, 9.381, 12.452], [0.652, 2.785, 15.857], [8.982, 1.146, 9.354], [2.65, 5.409, 5.542], [6.499, 6.269, 8.511], [6.035, 2.599, 9.971], [4.184, 0.282, 5.964], [2.167, 3.931, 6.083], [0.977, 5.838, 9.56], [8.343, 9.506, 7.981], [10.048, 2.59, 7.416], [7.711, 6.746, 9.5], [3.052, 3.663, 12.307], [9.527, 10.202, 8.878], [7.856, 5.599, 10.617], [0.786, 3.398, 5.38], [3.037, 5.154, 11.597], [2.921, 9.881, 12.122], [9.96, 9.388, 10.17], [4.779, 8.206, 10.058], [0.394, 5.891, 11.101], [2.064, 4.099, 7.718], [3.918, 9.445, 9.392], [4.334, 9.103, 12.463], [1.741, 9.798, 5.744], [8.651, 4.222, 10.836], [8.673, 8.107, 7.186], [3.147, 9.31, 7.942], [9.991, 7.173, 11.408], [3.82, 6.546, 11.727], [4.84, 7.768, 11.651], [3.262, 2.797, 5.678], [2.335, 5.307, 8.788], [7.675, 8.078, 10.436], [7.272, 3.038, 19.289], [6.244, 3.118, 11.497], [6.045, 7.105, 12.551], [0.245, 10.005, 6.278], [3.498, 2.982, 23.309], [4.418, 1.27, 17.667], [2.057, 6.319, 19.568], [1.056, 2.982, 23.37], [8.405, 1.212, 19.192], [2.205, 4.731, 22.944], [8.706, 8.231, 21.355], [0.57, 9.978, 18.052], [10.117, 6.48, 21.845], [8.746, 9.986, 23.306], [4.6, 6.515, 19.54], [1.374, 8.115, 18.014], [8.167, 8.872, 15.179], [4.576, 10.054, 19.73], [0.585, 9.588, 15.972], [8.746, 2.985, 23.308], [6.304, 2.983, 23.362], [2.204, 1.231, 22.943], [5.985, 1.233, 21.544], [7.351, 6.259, 19.293], [7.451, 4.732, 22.937], [3.212, 4.704, 19.248], [1.056, 9.979, 23.368], [10.119, 2.983, 21.839], [8.708, 1.239, 21.352], [0.68, 2.963, 17.913], [3.136, 1.178, 19.266], [9.823, 10.127, 19.694], [1.887, 4.776, 17.467], [2.089, 3.036, 19.422], [2.205, 8.23, 22.945], [5.645, 2.902, 15.681], [0.508, 6.263, 18.036], [4.867, 6.483, 21.835], [5.981, 4.733, 21.546], [7.452, 8.232, 22.937], [6.646, 8.181, 17.947], [5.724, 2.834, 17.911], [3.458, 1.233, 21.358], [7.021, 5.139, 14.135], [6.305, 6.484, 23.361], [3.498, 9.985, 23.315], [8.282, 8.25, 19.216], [3.456, 8.237, 21.358], [2.95, 8.187, 19.345], [7.454, 1.233, 22.935], [0.733, 1.232, 21.554], [10.12, 9.98, 21.839], [9.805, 6.551, 19.654], [8.502, 4.62, 19.29], [4.616, 2.984, 19.663], [4.867, 2.983, 21.836], [7.01, 4.669, 17.124], [6.805, 0.49, 13.783], [9.85, 2.812, 19.684], [0.731, 4.734, 21.558], [1.058, 6.48, 23.376], [3.501, 6.483, 23.312], [2.009, 9.963, 19.609], [6.306, 9.984, 23.363], [5.5, 9.688, 15.96], [3.943, 8.748, 17.696], [8.703, 4.739, 21.353], [3.454, 4.737, 21.355], [8.746, 6.482, 23.317], [6.945, 1.18, 17.67], [0.733, 8.227, 21.556], [5.762, 10.025, 18.043], [4.867, 9.984, 21.84], [5.851, 6.338, 17.92], [9.284, 8.888, 17.615], [5.983, 8.234, 21.546], [8.45, 3.053, 15.226], [2.638, 7.468, 15.352], [4.099, 8.523, 15.93], [1.692, 1.154, 17.819], [0.118, 7.852, 14.312], [7.047, 3.991, 15.451], [9.84, 4.526, 17.875], [4.946, 6.898, 16.159], [7.281, 10.012, 19.532], [4.486, 4.65, 17.614], [3.097, 0.946, 12.671], [8.253, 10.108, 13.952], [4.996, 0.855, 14.671], [9.588, 0.709, 14.375], [9.693, 8.261, 15.799], [3.34, 5.402, 15.699], [9.83, 6.683, 16.529], [3.164, 9.811, 15.017], [1.579, 8.813, 14.604], [1.68, 9.243, 12.867], [9.69, 1.9, 15.622], [5.711, 4.609, 11.811], [9.622, 1.365, 17.418]]}, "run_times": ["melt and quench of 2 cells with the learned potential PET-MAD, 64 runs (167 atoms): 2,322 to 6,673 s each on 4 vCPUs (AMD EPYC, Intel Xeon).", "r²SCAN relaxation, 127 runs (167 atoms): 107 to 737 s each on 16 vCPUs (AMD EPYC, Intel Xeon).", "HSE06 single point, 4 runs (167 atoms): 471 to 529 s each on 16 vCPUs (AMD EPYC)."]}